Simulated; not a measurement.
{"formula": "MnIr7", "space_group": "Fm-3m", "property": "orbital make-up of the electronic states", "method": {"name": "r²SCAN, with Löwdin's projections of the states", "program": "our DFT code", "known_error": "In our tests on 61 crystals, our DFT code and VASP agreed within 0.05 eV on a centre and 1 point on a share nine times in ten, but another choice of orbitals often changes a share by 10 to 60% of itself, and typically moves a centre by 0.1 eV, or by 0.3 for an early metal's d and 0.7 for a metal's p."}, "notes": ["Our DFT code projects the states on free atoms' orbitals, made orthogonal by Löwdin's method, and our own script averages over energy, so counts and shares are approximate.", "A shell's centre is the mean energy of the middle 80% of its filled states, over all its element's atoms, and its marks are the means around their 10% and 90% points. Its count includes its share of the bonds, so a formally empty shell has one too.", "Energies are from the Fermi level, and states are counted down to −12 eV. A shell may have gaps between its marks, so its centre is a mean and needn't be a level. Weight in a distant band can pull a mark far out, and the centre too.", "Densities of states are of both spins, and are converged to about 5%, except beside narrow peaks and in dips. Those at the Fermi level are averaged over about 0.1 eV, so beside a steep edge they take in its tail.", "The rest of the states lies in shells that aren't named, such as most elements' outer s, or in no orbital, as between the atoms. Most metals' empty p shells aren't projected on, so their neighbours' counts and shares take in part of that weight.", "These states are calculated without spin–orbit coupling, which would split Ir 5d.", "The remaining notes are on the crystal's structure and ground state.", "r²SCAN can give a metal moments that are too large, or that the real one lacks, and can choose the wrong order."], "structure": {"cell": {"a": 7.671}, "sites": [["Mn", "4a", 0, 0, 0], ["Ir", "4b", 0.5, 0.5, 0.5], ["Ir", "24d", 0, 0.25, 0.25]], "relaxed_in": "r²SCAN", "starting_structure": "a calculated one from the Alexandria database"}, "values": {"filled_shells": {"Mn 3d": {"electrons_per_atom": 5.5, "centre_eV": -2.82, "lower_mark_eV": -5.4, "upper_mark_eV": -0.7}, "Ir 5d": {"electrons_per_atom": 7.9, "centre_eV": -3.73, "lower_mark_eV": -6.7, "upper_mark_eV": -0.8}}, "states_at_the_fermi_level_per_eV_per_atom": 0.73, "mean_states_per_eV_per_atom_in_ranges_from_the_fermi_level": {"−1.5 to 0 eV": 1.02, "−0.3 to 0 eV": 0.97, "0 to 0.3 eV": 0.77, "0 to 1.5 eV": 0.83}, "shares_at_the_fermi_level_percent": {"Ir 5d": 86, "Mn 3d": 9, "the rest": 6}, "states_at_the_fermi_level_per_eV_per_atom_of_its_element": {"Mn 3d": 0.5, "Ir 5d": 0.71}}, "ground_state": {"method": "r²SCAN", "program": "our DFT code", "energy_above_hull_meV_per_atom": 0, "magnetic_order": "antiferromagnetic"}, "notes_on_the_results": {"notes": ["Within 1.5 eV of the Fermi level the density of states, per eV and atom and averaged over about 0.1 eV, is highest (1.25) at −1.35 eV. Within 1.5 eV of the Fermi level it is lowest (0.72) at the upper end of that range."]}, "run_times": {"this_property": ["Our DFT code, r²SCAN single point with density of states (16 atoms, 245 k-points, 1,296-point k-mesh for the density of states, spin-polarised): 35 s on 16 vCPUs (AMD EPYC)."]}}